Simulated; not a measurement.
{"formula": "CoNiAs", "space_group": "Amm2", "property": "phonon-limited electrical resistivity", "method": {"name": "An attempt at harmonic phonons and their coupling to the electrons by linear response in r²SCAN, without spin–orbit coupling, and then at the Boltzmann equation, whose result our own script scales to the converged plasma energy", "program": "dft", "known_error": "In our tests it gave 0.35 to 1.6 times the measured resistivities of 37 compounds, and typically 0.85 times."}, "notes": ["The remaining notes are on the crystal's structure and ground state.", "r²SCAN puts the magnetic metals Cr, Fe and Co too low in energy beside many of their compounds, so one that has been made can seem unstable, most of all where that element is among its competing phases.", "r²SCAN can give a metal moments that are too large, or that the real one lacks, and can choose the wrong order."], "caution": "Some of these results are doubtful; see the notes after them.", "structure": {"cell": {"a": 3.513, "b": 10.289, "c": 6.078}, "sites": [["Co", "2a", 0, 0, 0], ["Co", "4d", 0, 0.208, 0.4221], ["Ni", "2b", 0.5, 0, 0.3503], ["Ni", "4e", 0.5, 0.126, 0.7366], ["As", "2a", 0, 0, 0.6028], ["As", "4e", 0.5, 0.1673, 0.1098]], "relaxed_in": "r²SCAN", "starting_structure": "a calculated one from the Materials Project"}, "values": {"resistivity_300K_microohm_cm": null}, "ground_state": {"method": "r²SCAN", "program": "dft", "energy_above_hull_meV_per_atom": 112, "magnetic_order": "antiferromagnetic"}, "notes_on_the_results": {"notes": ["No value is given. The ground state has moments, which a run in PBEsol didn't keep, and this calculation is of the crystal without them.", "The run's numbers follow all the same. They may be far off.", "The DFT code relaxed the crystal again in r²SCAN, where its volume is 2.8% smaller, its cell's proportions change by 5%, its atoms move by up to 0.13 Å and its space group becomes P-62m. Linear response gave its harmonic phonons and their coupling to the electrons, on a mesh that stands for a supercell 12 Å wide. The electrons' smearing of 0.4 eV, with which the phonons were calculated, can hide a weak charge-density wave. For the sums over the Fermi surface, the phonons and their coupling were interpolated onto a much denser mesh.", "By the Boltzmann equation, phonons give a perfect crystal 96.2 μΩ cm at 300 K, as the inverse of its mean conductivity. It is 104 in the plane of a and b, and 84.0 along c.", "Carriers, in r²SCAN: a plasma energy of 2.58 eV, 0.56 states per eV per atom at the Fermi level, and a root mean square speed of 0.23 × 10⁶ m/s. The plasma energy is a root mean square over directions. It is 2.50 in the plane of a and b, and 2.73 along c.", "Scattering: λ = 0.60, and λ_tr = 0.67 with each collision counted by how much it turns the current. Half of λ_tr comes from phonons under 7.1 meV. The lifetime, by Drude's formula, is 7.67 fs.", "In μΩ cm, the resistivity is 1207 λ_tr over the square of the plasma energy in eV, times 0.98 for how fully 300 K excites the phonons, and times 0.81 for the rest: the current favours the states that scatter least, and the bands change within kT of the Fermi level. With only the temperature and the phonons' excitation changed, as in Ziman's formula, it rises by 0.346% per K at 300 K, and falls to 20.0 μΩ cm at 77 K, where that formula errs high. Half of the resistivity at 77 K comes from phonons under 6.8 meV.", "The mean free path, weighted by the current, is 2.90 nm. That is so short that a real crystal's resistivity would begin to saturate, below this value. A square wire 8 nm wide along c, the best of three directions at right angles, would have 108 μΩ cm, if its walls scatter every electron diffusely. Wires in other directions may differ: in our two tests on cubic metals, they gave up to 7% more in NiAl, and about twice as much in ReO₃.", "By Drude's formula, the resistivity is scaled from the plasma energy on the Fermi surface's mesh to the converged one. The mean free path isn't scaled, and its change with the mesh isn't given. With an eighth of the points on the mesh for the Fermi surface, the resistivity comes out within 1%, and the wire's differs by under 1%. The full mesh's density of states is within 3% of the converged one. The phonons' own mesh wasn't refined.", "The remaining notes are on the crystal's structure and ground state.", "The crystal's relaxation began in space group P-62m with 9 atoms in the primitive cell, and didn't keep that symmetry.", "Another structure of this formula, one from OQMD in space group P4/nmm, lies 40 meV per atom below the crystal."]}, "run_times": {"this_property": ["r²SCAN single point (9 atoms, 96 k-points): 14 s on 4 vCPUs (Intel Xeon).", "r²SCAN relaxation, 2 runs (9 atoms): 11 s (336 k-points, 6 steps) and 33 s (960 k-points, 3 steps) on 16 vCPUs (Intel Xeon).", "r²SCAN DFPT electron–phonon coupling with its ground state, Boltzmann resistivity and Eliashberg equations (9 atoms, 432 k-points, 16-point q-mesh, 5,488-point fine k- and q-mesh): 9.0 min on 60 vCPUs (Intel Xeon).", "Together these used 9.2 vCPU-hours."]}}